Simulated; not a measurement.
{"formula": "MoI2", "space_group": "Cmce", "property": "relaxed structure and ground state", "method": {"name": "vdW-DF3-opt2", "program": "VASP 6.6.1", "in_general": "The crystal is relaxed with density functional theory in VASP, a plane-wave PAW code, using vdW-DF3-opt2, a nonlocal van der Waals functional, with spin. DFT starts from a learned potential's guess (PET-MAD or PET-OMat) where that lies near the starting structure, and from the starting structure too where the guess goes far. A few collinear magnetic orders are tried wherever a moment survives, and the relaxation keeps the starting symmetry unless such an order lowers it. All this is at 0 K, for perfectly ordered crystals, without zero-point energy, spin–orbit coupling or a Hubbard U. VASP gives the energies, forces and stresses, and our own optimiser moves the atoms and the cell, with the stress corrected for the finite cutoff.", "caveats": ["Spin–orbit coupling, which is left out, may narrow this gap. In our tests on 207 iodides, pooled over methods from PBE and r²SCAN to hybrids and G₀W₀, it took 0.2 eV off the gap in the median, and up to 0.5."]}, "structure": {"cell": {"a": 15.693, "b": 12.574, "c": 12.57}, "sites": [["Mo", "8d", 0.1197, 0, 0], ["Mo", "8f", 0, 0.0649, 0.1354], ["Mo", "8f", 0, 0.1355, 0.9353], ["I", "8d", 0.2995, 0, 0], ["I", "8f", 0, 0.1501, 0.35], ["I", "16g", 0.1248, 0.0743, 0.7906], ["I", "16g", 0.1256, 0.2092, 0.0742]], "relaxed_in": "vdW-DF3-opt2", "starting_structure": "a measured one from the Crystallography Open Database", "before_relaxation": {"space_group": "Cmce", "cell": {"a": 15.803, "b": 12.562, "c": 12.562}, "sites": [["Mo", "8d", 0.1193, 0, 0], ["Mo", "8f", 0, 0.0654, 0.1356], ["Mo", "8f", 0, 0.1357, 0.9347], ["I", "8d", 0.2968, 0, 0], ["I", "8f", 0, 0.1505, 0.3492], ["I", "16g", 0.1233, 0.0736, 0.7915], ["I", "16g", 0.1237, 0.2086, 0.0733]]}}, "values": {"volume_Å3_per_atom": 34.45, "density_g_per_cm3": 5.62, "formation_energy_eV_per_atom": -0.349, "band_gap_eV": 1.6, "least_direct_gap_eV": 1.62, "magnetic_order": "none"}, "measured": ["Measured at an unlisted temperature: a = 15.803 Å, b = 12.562 Å and c = 12.562 Å (Zhurnal Neorganicheskoi Khimii 26, 1964, 1981; COD 1529547). The relaxed volume is 0.5% smaller. In the measured cell, the relaxed fractional coordinates put every atom within 0.05 Å of its measured place."], "notes_on_the_results": {"notes": ["Relaxed MoI₂: space group Cmce, 36 atoms in the primitive cell, 34.45 Å³ per atom, 5.62 g/cm³", "Neighbours: Mo1, Mo2 and Mo3 have 4 Mo at 2.66 to 2.67 Å and 5 I at 2.78 to 2.90 Å. I1 has 1 Mo at 2.82 Å. I2 has 2 Mo at 2.90 Å (133° apart). I3 and I4 have 3 Mo at 2.78 to 2.79 Å.", "The strongest bonds, judged by their lengths, form layers, and the shortest contact between those is I–I at 3.95 Å.", "DFT ends in this structure both from the starting structure and from a learned potential's guess.", "Formation energy: −0.349 eV per atom, from bcc Mo (space group Im-3m) and solid I₂ (space group Cmce).", "Magnetism: no moments survive from a start with parallel spins.", "Band gap (vdW-DF3-opt2): 1.60 eV, indirect, from a point near k = (0, 0.5, 0.33) to the zone-boundary point k = (0.5, 0.5, 0.5). At their nearest, the two edges' k-points lie 0.22 Å⁻¹ apart. The least direct gap is 1.62 eV, at a point near k = (0, 0.5, 0.4). Spin–orbit coupling, which is left out, may narrow this gap. In our tests on 207 iodides, pooled over methods from PBE and r²SCAN to hybrids and G₀W₀, it took 0.2 eV off the gap in the median, and up to 0.5. Here k is in the reciprocal axes of the conventional cell."]}, "run_times": {"this_calculation": ["The learned potential PET-MAD, first guess at the structure, which DFT may not use (36 atoms): 13 s on 4 vCPUs (Intel Xeon).", "VASP, vdW-DF3-opt2 single point, 2 runs (36 atoms, 4 k-points, spin-polarised, light settings): 5.4 to 5.5 min each on 32 vCPUs (AMD EPYC).", "The learned potential PET-OMat, finite-difference Hessian to precondition DFT's relaxation, 3 runs (36 atoms): 9 to 10 s each on 4 vCPUs, summing to 29 s.", "VASP, vdW-DF3-opt2 relaxation, 3 runs (36 atoms): from 9.2 min (4 k-points, 3 steps) to 20 min (4 k-points, 7 steps) on 32 vCPUs, summing to 47 min.", "VASP, vdW-DF3-opt2 single point with band energies (36 atoms, 8 k-points, bands at 45 k-points): 21 min on 32 vCPUs (AMD EPYC).", "Together these used 42 vCPU-hours."]}}